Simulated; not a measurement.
{"formula": "Sr4RhBr5", "space_group": "C2/m", "property": "relaxed structure and formation energy", "method": {"name": "r²SCAN+rVV10", "program": "dft"}, "notes": ["A learned potential took the relaxation's first steps, and DFT finished it. No distortion of lower symmetry was looked for, except any that an order of spins or orbitals brings, so the crystal may be unstable against one.", "The hull is built from a list of measured and predicted phases of these elements, in the same method. Most of those were relaxed by a learned potential and then loosely by DFT, which in a few left the potential's cell as it was.", "In our tests the cohesive energies of 22 transition metals missed by 0.4 eV per atom on average, and a compound carries its elements' errors in proportion.", "A label such as Sr1 counts that element's sites, in the structure's order.", "The formation energy is relative to fcc Sr (ferromagnetic in r²SCAN+rVV10, unlike the real metal; the moments lower that metal by about 8 meV per Sr atom), fcc Rh and solid Br₂.", "Our list of phases has no other structure of this formula, so none was compared.", "In our tests on compounds of Rh, Ir, Pd, Pt or Au with oxygen or a halogen, the gap in r²SCAN+rVV10 was typically 30 to 50% narrower than HSE06's, which may itself be too wide."], "values": {"formation_energy_eV_per_atom": -1.81, "energy_above_hull_meV_per_atom": 68, "cohesive_energy_eV_per_atom": 3.91, "band_gap_eV": 1.15, "gap_is_direct": true, "least_direct_gap_eV": 1.15, "density_g_per_cm3": 4.15, "volume_Å3_per_atom": 34.1, "magnetic_order": "none", "dimensions_of_bonding": 3, "is_polar": false, "nearest_neighbours_Å": {"Sr–Rh": 2.94, "Sr–Br": 3.02}, "neighbours": {"Sr1": "1 Rh at 2.94 Å and 5 Br (2 at 3.02, 2 at 3.12 and 1 at 3.15 Å)", "Sr2": "2 Rh at 2.99 Å and 4 Br (1 at 3.05, 1 at 3.11 and 2 at 3.14 Å)", "Rh": "6 Sr (2 at 2.94 and 4 at 2.99 Å) [octahedron, angles 86 to 94°]", "Br1": "4 Sr at 3.14 Å", "Br2": "4 Sr (1 at 3.11, 2 at 3.12 and 1 at 3.15 Å)", "Br3": "3 Sr (2 at 3.02 and 1 at 3.05 Å)"}, "lowest_mixture_of_other_formulas": [{"formula": "SrBr2", "space_group": "P4/n", "share_of_atoms": 0.6, "formation_energy_eV_per_atom": -2.424, "structure_is_from": "the Materials Project"}, {"formula": "Sr2RhBr", "space_group": "P2_1/m", "share_of_atoms": 0.4, "formation_energy_eV_per_atom": -1.062, "structure_is_by_analogy": true}], "energy_above_that_mixture_meV_per_atom": 68}, "structure": {"cell": {"a": 19.03, "b": 4.383, "c": 8.576, "beta": 107.55}, "sites": [["Sr", "4i", 0.1621, 0, 0.1113], ["Sr", "4i", 0.4971, 0, 0.7608], ["Rh", "2a", 0, 0, 0], ["Br", "2c", 0, 0, 0.5], ["Br", "4i", 0.3315, 0, 0.1436], ["Br", "4i", 0.3291, 0, 0.6417]], "relaxed_in": "r²SCAN+rVV10", "before_relaxation": {"source": "a calculated one from the Alexandria database", "space_group": "C2/m", "cell": {"a": 19.34, "b": 4.443, "c": 8.847, "beta": 105.8}, "sites": [["Sr", "4i", 0.1596, 0, 0.106], ["Sr", "4i", 0.4999, 0, 0.7634], ["Rh", "2a", 0, 0, 0], ["Br", "2c", 0, 0, 0.5], ["Br", "4i", 0.3301, 0, 0.1381], ["Br", "4i", 0.3342, 0, 0.6561]]}}, "notes_on_the_results": {"notes": ["Through its 5 Br, Sr1 shares edges with 4 Sr, and corners with 5 Sr (Sr–Br–Sr 86 to 170°). Through its 4 Br, Sr2 shares an edge with 1 Sr, and corners with 9 Sr (Sr–Br–Sr 86 to 180°). That count leaves out Rh.", "No moments survive from a start with parallel spins.", "The band gap is direct, at the zone-boundary point k = (0.5, 0.5, −0.5). Here k is in the reciprocal axes of the conventional cell."], "on_the_method": {"known_error": "On compounds with a large volume per atom in our tests, it missed measured formation enthalpies by 0.06 eV per atom and volumes by 1.7% on average. Its competing phases and elements may have used any of our builds. Put on one zero, their energies agreed within 0.13 meV per atom in nine of ten, but about one magnetic run in fifty ended in another state."}}, "run_times": {"relaxation_and_ground_state": ["The learned potential PET-MAD, first guess at the structure, which DFT may not use (10 atoms): 8 s on 4 vCPUs (AMD EPYC).", "r²SCAN+rVV10 single point (10 atoms, 36 k-points, spin-polarised): 32 s on 4 vCPUs (Intel Xeon).", "r²SCAN+rVV10 single point (10 atoms, 135 k-points): 6 s on 16 vCPUs (Intel Xeon).", "r²SCAN+rVV10 relaxation (10 atoms, 36 k-points, 6 steps): 12 s on 16 vCPUs (Intel Xeon).", "r²SCAN+rVV10 single point with band energies (10 atoms, 36 k-points, bands at 65 k-points): 9 s on 16 vCPUs (Intel Xeon).", "r²SCAN+rVV10 single point with band energies (10 atoms, 36 k-points, bands at 24 k-points): 25 s on 4 vCPUs (Intel Xeon).", "Together these used 12 vCPU-minutes."]}}